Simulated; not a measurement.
{"formula": "Rb3SbH2", "space_group": "P-1", "property": "relaxed structure and formation energy", "method": {"name": "r²SCAN+rVV10", "program": "dft"}, "notes": ["The values with spin–orbit coupling rest on a further run, with no atom moved. All the others leave it out.", "The hull is built from a list of measured and predicted phases of these elements, in the same method. Most of those were relaxed by a learned potential and then loosely by DFT, which in a few left the potential's cell as it was.", "The formation energy leaves out zero-point energy, which matters with so much hydrogen.", "A label such as Rb1 counts that element's sites, in the structure's order.", "The formation energy is relative to bcc Rb, rhombohedral Sb and H₂ molecules.", "Our list of phases has no other structure of this formula, so none was compared.", "The gap in r²SCAN+rVV10 is typically 20 to 30% too narrow, by our tests."], "values": {"formation_energy_eV_per_atom": -0.35, "energy_above_hull_meV_per_atom": 26, "cohesive_energy_eV_per_atom": 2.01, "band_gap_eV": 1.78, "gap_is_direct": false, "least_direct_gap_eV": 1.85, "density_g_per_cm3": 3.29, "volume_Å3_per_atom": 32.02, "magnetic_order": "none", "formation_energy_with_spin_orbit_eV_per_atom": -0.35, "band_gap_with_spin_orbit_eV": 1.71, "least_direct_gap_with_spin_orbit_eV": 1.84, "dimensions_of_bonding": 3, "is_polar": false, "nearest_neighbours_Å": {"Sb–H": 1.74, "Rb–H": 2.92}, "neighbours": {"Rb1": "2 H at 3.20 and 3.22 Å (127° apart)", "Rb2": "5 H at 2.93 to 3.20 Å", "Rb3": "3 H (2 at 2.92 and 1 at 3.31 Å) [RbH₃, with angles of 70, 71 and 113°]", "Sb": "1 H at 1.74 Å", "H1": "7 Rb at 2.92 to 3.31 Å", "H2": "1 Sb at 1.74 Å and 3 Rb (1 at 2.93, 1 at 3.20 and 1 at 3.22 Å)"}, "shortest_distances_of_other_pairs_Å": {"Rb–Rb": 3.61, "Rb–Sb": 3.68}, "lowest_mixture_of_other_formulas": [{"formula": "RbH", "space_group": "Fm-3m", "share_of_atoms": 0.667, "formation_energy_eV_per_atom": -0.279, "structure_is_from": "the Materials Project"}, {"formula": "RbSb", "space_group": "P2_1/c", "share_of_atoms": 0.333, "formation_energy_eV_per_atom": -0.569, "structure_is_from": "the Materials Project"}], "energy_above_that_mixture_meV_per_atom": 26}, "structure": {"cell": {"a": 4.889, "b": 5.752, "c": 13.694, "alpha": 93.73, "beta": 90.34, "gamma": 89.98}, "sites": [["Rb", "2i", 0.2465, 0.2638, 0.0926], ["Rb", "2i", 0.2488, 0.7891, 0.39], ["Rb", "2i", 0.2521, 0.6899, 0.6476], ["Sb", "2i", 0.2478, 0.2193, 0.8176], ["H", "2i", 0.2498, 0.277, 0.4678], ["H", "2i", 0.3955, 0.776, 0.1823]], "relaxed_in": "r²SCAN+rVV10", "before_relaxation": {"source": "a calculated one from the Alexandria database", "space_group": "P-1", "cell": {"a": 4.877, "b": 5.9, "c": 14.063, "alpha": 91.17, "beta": 90.1, "gamma": 90.02}, "sites": [["Rb", "2i", 0.2463, 0.2525, 0.0875], ["Rb", "2i", 0.2463, 0.7585, 0.3959], ["Rb", "2i", 0.2542, 0.7377, 0.6637], ["Sb", "2i", 0.2484, 0.2447, 0.8193], ["H", "2i", 0.2477, 0.2552, 0.4543], ["H", "2i", 0.3883, 0.7567, 0.1872]]}}, "notes_on_the_results": {"notes": ["DFT reaches this structure both by itself and after a learned potential has taken the relaxation's first steps. No distortion of lower symmetry was looked for, except any that an order of spins or orbitals brings, so the crystal may be unstable against one.", "The strongest bonds, judged by their lengths, form a three-dimensional network only if contacts that aren't among the listed neighbours are counted too, of which the shortest is Rb–Sb at 3.76 Å.", "No moments survive from a start with parallel spins.", "The band gap is indirect, from the zone-boundary point k = (0.5, 0, −0.5) to a point near k = (0.06, 0, −0.5). The least direct gap lies at a point near k = (0.06, 0, 0.49). Here k is in the reciprocal axes of the conventional cell."], "on_the_method": {"known_error": "On compounds with a large volume per atom in our tests, it missed measured formation enthalpies by 0.06 eV per atom and volumes by 1.7% on average. Its competing phases and elements may have used any of our builds. Put on one zero, their energies agreed within 0.13 meV per atom in nine of ten, but about one magnetic run in fifty ended in another state."}}, "run_times": {"relaxation_and_ground_state": ["The learned potential PET-MAD, first guess at the structure, which DFT may not use (12 atoms): 15 s on 4 vCPUs (Intel Xeon).", "r²SCAN+rVV10 single point, 3 runs (12 atoms): from 4 s (24 k-points, spin-polarised) to 10 s (100 k-points) on 16 vCPUs, summing to 18 s.", "r²SCAN+rVV10 single point (12 atoms, 16 k-points): 9 s on 4 vCPUs (Intel Xeon).", "r²SCAN+rVV10 relaxation, 2 runs (12 atoms): 10 s (16 k-points, 8 steps) and 20 s (24 k-points, 9 steps) on 16 vCPUs (Intel Xeon).", "r²SCAN+rVV10 single point with band energies, 2 runs (12 atoms, 24 k-points): 5 s (bands at 77 k-points) and 7 s (bands at 30 k-points) on 16 vCPUs.", "r²SCAN+rVV10 single point with band energies (12 atoms, 24 k-points, bands at 14 k-points): 19 s on 4 vCPUs (Intel Xeon).", "r²SCAN+rVV10+SOC single point with band energies (12 atoms, 16 k-points, bands at 14 k-points): 17 s on 16 vCPUs (Intel Xeon).", "Together these used 23 vCPU-minutes."]}}